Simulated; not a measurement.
{"formula": "LiTlThSe3", "space_group": "Cmcm", "property": "relaxed structure and formation energy", "method": {"name": "r²SCAN+rVV10", "program": "our DFT code"}, "notes": ["A learned potential took the relaxation's first steps, and DFT finished it. No distortion of lower symmetry was looked for, except any that an order of spins or orbitals brings, so the crystal may be unstable against one.", "The values with spin–orbit coupling rest on a further run, with no atom moved. All the others leave it out. In our tests on ThN and ThTe, the coupling raised the formation energy by 0.01 eV per atom in our DFT code, but by 0.06 and 0.03 in VASP.", "The hull is built from a list of measured and predicted phases of these elements, in the same method. Most of those were relaxed by a learned potential and then loosely by DFT, which in a few left the potential's cell as it was.", "In our tests the cohesive energies of Th to Cm missed by up to 1 eV per atom.", "Without spin–orbit coupling, which lowers free atoms of Tl, Pb, Bi and Po, the cohesive energy is too high.", "A label such as Se1 counts that element's sites, in the structure's order.", "The formation energy is relative to bcc Li, hcp Tl, fcc Th and trigonal Se.", "Our list of phases has no other structure of this formula, so none was compared.", "Thorium has no stable isotope, so this crystal is radioactive.", "The gap in r²SCAN+rVV10 is typically 20 to 30% too narrow, by our tests."], "structure": {"cell": {"a": 4.308, "b": 13.811, "c": 11.199}, "sites": [["Li", "4c", 0, 0.4577, 0.25], ["Tl", "4c", 0, 0.7406, 0.25], ["Th", "4a", 0, 0, 0], ["Se", "4c", 0, 0.0604, 0.25], ["Se", "8f", 0, 0.3661, 0.0555]], "relaxed_in": "r²SCAN+rVV10", "before_relaxation": {"source": "a calculated one from the Open Quantum Materials Database", "space_group": "Cmcm", "cell": {"a": 4.323, "b": 14.213, "c": 11.244}, "sites": [["Li", "4c", 0, 0.4601, 0.25], ["Tl", "4c", 0, 0.7386, 0.25], ["Th", "4a", 0, 0, 0], ["Se", "4c", 0, 0.0606, 0.25], ["Se", "8f", 0, 0.3695, 0.0559]]}}, "values": {"formation_energy_eV_per_atom": -1.475, "energy_above_hull_meV_per_atom": 21, "cohesive_energy_eV_per_atom": 4.55, "band_gap_eV": 2.36, "gap_is_direct": false, "least_direct_gap_eV": 2.53, "density_g_per_cm3": 6.78, "volume_Å3_per_atom": 27.76, "magnetic_order": "none", "formation_energy_with_spin_orbit_eV_per_atom": -1.448, "band_gap_with_spin_orbit_eV": 2.29, "least_direct_gap_with_spin_orbit_eV": 2.47, "dimensions_of_bonding": 3, "is_polar": false, "nearest_neighbours_Å": {"Li–Se": 2.52, "Th–Se": 2.91, "Tl–Se": 3.29}, "neighbours": {"Li": "4 Se (2 at 2.52 and 2 at 2.58 Å) [LiSe₄ tetrahedron, angles 106 to 120°]", "Tl": "8 Se (2 at 3.29, 4 at 3.52 and 2 at 3.72 Å) and 2 Li at 3.69 Å [1 more Se at 4.42 Å]", "Th": "6 Se (4 at 2.91 and 2 at 2.92 Å) [ThSe₆ octahedron, angles 84 to 96°]", "Se1": "2 Li at 2.58 Å (113° apart), 2 Th at 2.92 Å and 2 Tl at 3.29 Å", "Se2": "1 Li at 2.52 Å, 2 Th at 2.91 Å and 3 Tl (2 at 3.52 and 1 at 3.72 Å)"}, "shortest_distances_of_other_pairs_Å": {"Li–Th": 3.58}, "lowest_mixture_of_other_formulas": [{"formula": "Tl2ThSe3", "space_group": "C2/m", "share_of_atoms": 0.5, "formation_energy_eV_per_atom": -1.264, "structure_is_from": "Alexandria"}, {"formula": "Li2Se", "space_group": "Fm-3m", "share_of_atoms": 0.25, "formation_energy_eV_per_atom": -1.42, "structure_is_from": "the Materials Project"}, {"formula": "ThSe2", "space_group": "Pnma", "share_of_atoms": 0.25, "formation_energy_eV_per_atom": -2.036, "structure_is_from": "the Materials Project"}], "energy_above_that_mixture_meV_per_atom": 21}, "notes_on_the_results": {"notes": ["Through its 4 Se, Li shares edges with 3 Tl and 4 Th, and corners with 2 Li (Li–Se–Li 113°) and 4 Tl. Through its 8 Se, Tl shares faces with 2 Tl, edges with 3 Li, 4 Tl and 6 Th, and corners with 4 Li and 4 Th. Through its 6 Se, Th shares edges with 4 Li, 6 Tl and 2 Th, and corners with 4 Tl and 2 Th (Th–Se–Th 147°).", "No moments survive from a start with parallel spins.", "The band gap is indirect, from Γ to the zone-boundary point k = (0, 1, 0). The least direct gap lies at a point near k = (0, 0.72, 0). Here k is in the reciprocal axes of the conventional cell."], "on_the_method": {"known_error": "On compounds with a large volume per atom in our tests, it missed measured formation enthalpies by 0.06 eV per atom and volumes by 1.7% on average. Its competing phases and elements may have used any of our builds. Put on one zero, their energies agreed within 0.13 meV per atom in nine of ten, but about one magnetic run in fifty ended in another state."}}, "run_times": {"relaxation_and_ground_state": ["The learned potential PET-MAD, first guess at the structure, which DFT may not use (12 atoms): 11 s on 4 vCPUs (AMD EPYC).", "Our DFT code, r²SCAN+rVV10 single point, 2 runs (12 atoms, 24 k-points): 23 s and 36 s (spin-polarised) on 4 vCPUs (Intel Xeon).", "Our DFT code, r²SCAN+rVV10 relaxation (12 atoms, 24 k-points, 8 steps): 31 s on 4 vCPUs (Intel Xeon).", "Our DFT code, r²SCAN+rVV10 relaxation (12 atoms, 108 k-points, 3 steps): 19 s on 16 vCPUs (Intel Xeon).", "Our DFT code, r²SCAN+rVV10 single point with band energies (12 atoms, 40 k-points, bands at 53 k-points): 11 s on 16 vCPUs (Intel Xeon).", "Our DFT code, r²SCAN+rVV10 single point with band energies, 4 runs (12 atoms, 40 k-points): from 26 s (bands at 8 k-points) to 32 s (bands at 25 k-points) on 4 vCPUs (Intel Xeon), summing to 1.9 min.", "Our DFT code, r²SCAN+rVV10+SOC single point with band energies (12 atoms, 24 k-points, bands at 12 k-points): 23 s on 16 vCPUs (Intel Xeon).", "Together these used 29 vCPU-minutes."]}}